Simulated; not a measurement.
{"formula": "ZnH4C4O4", "space_group": "C2/c", "property": "spin–orbit splittings at the band edges", "method": {"name": "r²SCAN with spin–orbit coupling", "program": "dft", "known_error": "In our tests on 11 semiconductors with no atom heavier than tellurium, r²SCAN's split-off energies were typically 5% under the measured ones (in Carrier and Wei, arXiv:cond-mat/0403409), while its gaps are usually too narrow, and its spin splittings have had only one test against measurement (Sakano et al., arXiv:1205.3005)."}, "notes": ["The bands, and so the gap, were made self-consistent with spin–orbit coupling, with no atom moved.", "The crystal has an inversion, which with time reversal keeps every level twofold, so no band's spins are split.", "Coordinates of k are in the reciprocal axes of the conventional cell.", "The remaining notes are on the crystal's structure and ground state.", "The gap in r²SCAN is typically 20 to 30% too narrow, by our tests."], "structure": {"cell": {"a": 7.09, "b": 6.622, "c": 11.725, "beta": 102.52}, "sites": [["Zn", "4e", 0, 0.0177, 0.25], ["H", "8f", 0.1194, 0.3564, 0.5914], ["H", "8f", 0.2145, 0.4969, 0.4932], ["C", "8f", 0.0985, 0.4966, 0.5412], ["C", "8f", 0.1338, 0.3322, 0.1278], ["O", "8f", 0.0071, 0.1955, 0.1185], ["O", "8f", 0.2133, 0.1728, 0.7929]], "relaxed_in": "r²SCAN", "starting_structure": "a measured one from the Crystallography Open Database"}, "values": {"r²SCAN_gap_without_the_coupling_eV": 5.5, "r²SCAN_gap_with_the_coupling_eV": 5.5, "valence_top_at": "zone-boundary point k = (1, 0, 0)", "conduction_bottom_at": "near k = (0.02, 0.22, 0.01)", "valence_spin_splitting_meV": 0, "valence_spin_splitting_coefficient_α_eV_Å": 0, "conduction_spin_splitting_meV": 0, "conduction_spin_splitting_coefficient_α_eV_Å": 0}, "ground_state": {"method": "r²SCAN", "program": "dft", "energy_above_hull_meV_per_atom": 104, "magnetic_order": "none"}, "notes_on_the_results": {"notes": ["Without the coupling, neither edge is a threefold level that lies clear of the other bands, so no split-off energy is given."]}, "run_times": {"this_property": ["r²SCAN+SOC single point with band energies (26 atoms, 48 k-points, with a search for the band edges over many further k-points): 15 s on 16 vCPUs (AMD EPYC)."]}}